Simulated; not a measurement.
{"formula": "Fe2NiPt3", "space_group": "Cmmm", "property": "Bader charges", "method": {"name": "r²SCAN, with Bader's analysis of the density", "program": "our DFT code", "known_error": "In our tests on over 100 crystals, our DFT code's and VASP's mean charges of an element differed by 0.01 e in the median, and by about 0.3 e at most, in perchlorates, where our DFT code's match a calculation with all the electrons."}, "notes": ["Sites are numbered by element in the order of the structure's list, and are given only where an element's atoms differ by 0.05 e or more.", "A Bader charge is not an oxidation state: in a salt it's usually smaller, and in an alloy it also counts how the atoms share the space.", "Our own script averages the atoms' charges, and gives any maximum of the density on a bond between two like atoms of a non-metal or metalloid to those atoms.", "Electrons between the atoms, as in an electride, count as an atom's unless the density has a maximum there.", "The values leave out spin–orbit coupling.", "The remaining notes are on the crystal's structure and ground state.", "r²SCAN puts the magnetic metals Cr, Fe and Co too low in energy beside many of their compounds, so one that has been made can seem unstable, most of all where that element is among its competing phases.", "r²SCAN can give a metal moments that are too large, or that the real one lacks, and can choose the wrong order."], "values": {"mean_charges_e": {"Fe": 0.87, "Ni": 0.29, "Pt": -0.68}, "charges_of_unlike_sites_e": {"Pt1": -0.64, "Pt2": -0.7}, "mean_basin_volumes_Å3": {"Fe": 9.8, "Ni": 10.4, "Pt": 17.4}}, "structure": {"cell": {"a": 3.87, "b": 11.59, "c": 3.659}, "sites": [["Fe", "4i", 0, 0.3365, 0], ["Ni", "2a", 0, 0, 0], ["Pt", "2c", 0.5, 0, 0.5], ["Pt", "4j", 0, 0.1665, 0.5]], "relaxed_in": "r²SCAN", "starting_structure": "a calculated one from the Alexandria database"}, "ground_state": {"method": "r²SCAN", "program": "our DFT code", "energy_above_hull_meV_per_atom": 8, "magnetic_order": "ferromagnetic"}, "run_times": {"this_property": ["Our DFT code, r²SCAN single point with Bader charges (6 atoms, 1,080 k-points, spin-polarised): 66 s on 4 vCPUs (AMD EPYC)."]}}